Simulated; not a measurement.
{"formula": "Nb3Zn3N", "space_group": "Fd-3m", "property": "electric field gradients and quadrupole couplings", "method": {"name": "r²SCAN", "program": "dft", "known_error": "In our tests on 74 crystals, 83 quadrupole couplings of various elements lay typically 10% from the measured ones, and within 25% four times in five, though small ones can be far off."}, "notes": ["The gradients are for atoms at rest. Vzz is the tensor's principal value of largest size. A coupling is the size of eQVzz/h, for the isotope's tabulated quadrupole moment Q (Stone, IAEA, INDC(NDS)-0833, 2021). A site's number counts its element's sites in the structure's order."], "caution": "Some of these results are doubtful; see the notes after them.", "values": {"sites": {"Nb": {"Vzz_1e21_V_per_m2": -5.61, "asymmetry": 0.04, "Vzz_axis": "along ⟨110⟩", "isotope": "93Nb", "quadrupole_coupling_size_MHz": 43.4, "highest_NQR_line_MHz": 7.23}, "Zn1": {"Vzz_1e21_V_per_m2": 0.77, "asymmetry": 0.0, "isotope": "67Zn", "quadrupole_coupling_size_MHz": 2.26, "highest_NQR_line_MHz": 0.678}, "Zn2": {"Vzz_1e21_V_per_m2": -0.52, "asymmetry": 0.0, "isotope": "67Zn", "quadrupole_coupling_size_MHz": 1.53, "highest_NQR_line_MHz": 0.458}, "N": {"Vzz_1e21_V_per_m2": -0.11, "asymmetry": 0.0, "isotope": "14N", "quadrupole_coupling_size_MHz": 0.055, "highest_NQR_line_MHz": 0.041}}}, "structure": {"origin_choice": 2, "cell": {"a": 11.621}, "sites": [["Nb", "48f", 0.4431, 0.125, 0.125], ["Zn", "16c", 0, 0, 0], ["Zn", "32e", 0.2067, 0.2067, 0.2067], ["N", "16d", 0.5, 0.5, 0.5]], "relaxed_in": "r²SCAN", "starting_structure": "a calculated one from the Materials Project"}, "ground_state": {"method": "r²SCAN", "program": "dft", "energy_above_hull_meV_per_atom": 0, "magnetic_order": "none"}, "notes_on_the_results": {"notes": ["Among the atoms of Nb, Vzz lies along 6 different directions.", "By Löwdin's projections, Nb's d orbitals hold 4.43 electrons, and dxy + dx²−y² − (dxz + dyz)/2 − dz² is +0.29, with z along the axis of Vzz. These counts move charge from anions to cations, so they compare only between sites with like neighbours, and to about 0.03 electron. A positive imbalance makes Vzz more positive, but uneven p orbitals, which aren't counted, often outweigh it.", "At Zn1, Zn2 and N, a coarser mesh of k-points may change the gradient by up to a quarter, or by 0.04 × 10²¹ V/m² where it is small."]}, "run_times": {"this_property": ["r²SCAN single point with electric field gradients (28 atoms, 7×7×7 k-mesh): 11 s on 16 vCPUs (AMD EPYC).", "r²SCAN single point with electric field gradients (28 atoms, 5×5×5 k-mesh): 21 s on 4 vCPUs (AMD EPYC).", "r²SCAN single point (28 atoms, 6×6×6 k-mesh): 37 s on 4 vCPUs (AMD EPYC).", "Together these used 6.8 vCPU-minutes."]}}